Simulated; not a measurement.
{"formula": "ZrCoAl4", "space_group": "Pmma", "property": "orbital make-up of the electronic states", "method": {"name": "r²SCAN, with Löwdin's projections of the states", "program": "our DFT code", "known_error": "In our tests on 61 crystals, our DFT code and VASP agreed within 0.05 eV on a centre and 1 point on a share nine times in ten, but another choice of orbitals often changes a share by 10 to 60% of itself, and typically moves a centre by 0.1 eV, or by 0.3 for an early metal's d and 0.7 for a metal's p."}, "notes": ["Our DFT code projects the states on free atoms' orbitals, made orthogonal by Löwdin's method, and our own script averages over energy, so counts and shares are approximate.", "A shell's centre is the mean energy of the middle 80% of its filled states, over all its element's atoms, and its marks are the means around their 10% and 90% points. Its count includes its share of the bonds, so a formally empty shell has one too.", "Energies are from the Fermi level, and states are counted down to −12 eV, or −17 for Zr 4d and Al 3p. A shell may have gaps between its marks, so its centre is a mean and needn't be a level. Weight in a distant band can pull a mark far out, and the centre too.", "Densities of states are of both spins, and are converged to about 5%, except beside narrow peaks and in dips. Those at the Fermi level are averaged over about 0.1 eV, so beside a steep edge they take in its tail.", "The rest of the states lies in shells that aren't named, such as most elements' outer s, or in no orbital, as between the atoms. Most metals' empty p shells aren't projected on, so their neighbours' counts and shares take in part of that weight.", "The remaining notes are on the crystal's structure and ground state.", "r²SCAN puts the magnetic metals Cr, Fe and Co too low in energy beside many of their compounds, so one that has been made can seem unstable, most of all where that element is among its competing phases."], "caution": "The crystal's structure or ground state is in some doubt; see the notes after the results.", "values": {"filled_shells": {"Zr 4d": {"electrons_per_atom": 3.2, "centre_eV": -2.29, "lower_mark_eV": -5.4, "upper_mark_eV": -0.2}, "Co 3d": {"electrons_per_atom": 8.1, "centre_eV": -2.18, "lower_mark_eV": -3.7, "upper_mark_eV": -0.9}, "Al 3p": {"electrons_per_atom": 2.2, "centre_eV": -4.05, "lower_mark_eV": -8.2, "upper_mark_eV": -1.2}}, "states_at_the_fermi_level_per_eV_per_atom": 0.63, "mean_states_per_eV_per_atom_in_ranges_from_the_fermi_level": {"−1.5 to 0 eV": 0.5, "−0.3 to 0 eV": 0.57, "0 to 0.3 eV": 0.62, "0 to 1.5 eV": 0.48}, "shares_at_the_fermi_level_percent": {"Zr 4d": 44, "Co 3d": 26, "Al 3p": 20, "the rest": 10}, "states_at_the_fermi_level_per_eV_per_atom_of_its_element": {"Zr 4d": 1.65, "Co 3d": 0.97, "Al 3p": 0.19}}, "structure": {"cell": {"a": 7.49, "b": 3.857, "c": 6.519}, "sites": [["Zr", "2e", 0.25, 0, 0.3755], ["Co", "2e", 0.25, 0, 0.8052], ["Al", "2a", 0, 0, 0], ["Al", "2f", 0.25, 0.5, 0.0448], ["Al", "4j", 0.0689, 0.5, 0.6823]], "relaxed_in": "r²SCAN", "starting_structure": "a calculated one from the Alexandria database"}, "ground_state": {"method": "r²SCAN", "program": "our DFT code", "energy_above_hull_meV_per_atom": 110, "magnetic_order": "none", "kind_of_order_is_decided_in_this_method": false}, "notes_on_the_results": {"notes": ["Within 1.5 eV of the Fermi level the density of states, per eV and atom and averaged over about 0.1 eV, is highest (0.85) at the lower end of that range. Within 1.5 eV of the Fermi level it is lowest (0.21) at −0.55 eV.", "The remaining notes are on the crystal's structure and ground state.", "The magnetic order is undecided, since the lowest states are too close to rank with confidence."]}, "run_times": {"this_property": ["Our DFT code, r²SCAN single point with density of states (12 atoms, 270 k-points, 1,530-point k-mesh for the density of states): 32 s on 16 vCPUs (Intel Xeon)."]}}